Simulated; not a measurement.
{"property": "capture of carriers at a defect's level", "host": "4H-SiC", "formula": "SiC", "space_group": "P6_3mc", "defect": "Si on a site of C next to an interstitial O", "symbol": "Si_C–O_i", "level": "(+1/0)", "lies_on": "the quasi-cubic site of C", "series": ["Capture at the levels of Si_C–O_i in 4H-SiC", "Capture at the (+1/0) level of Si_C in 4H-SiC, alone and with a neighbouring defect", "Capture at the (+1/0) level of O_i in 4H-SiC, alone and with a neighbouring defect"], "method": "Every value is calculated by DFT, and not measured, in our plane-wave PAW DFT code. Each is under its method's name: the screened hybrid HSE06; DD-r²SCAN, which is r²SCAN with a share of 1/ε∞ = 0.151 of unscreened exact exchange; the middle-range hybrid HISS; or plain r²SCAN, whose gap is too narrow. The cell has 160 sites, on r²SCAN's lattice, with a shifted 2×2×2 k-mesh and smooth cutoffs centred on 510 eV (HSE06 and HISS) and 540 eV (DD-r²SCAN and r²SCAN). Each charge's start came from a search of many sites, shapes and spins in r²SCAN and HSE06, on an earlier build. HSE06 relaxed those starts. To find two states that a downhill path joins, one charge's structure is then given the other charge and relaxed. Each method relaxed both states at those spins, and followed each along the line through the minima, with closed shells kept unpolarised. Lower electronic states were searched for at both minima's structures, and not at the other points. The points take a looser SCF tolerance than the default, which moved a test's energy by under 0.2 meV. Where the carrier leaves its orbital on the defect, the difference of the two curves is extended as a straight line. Levels have Kumagai and Oba's correction (Phys. Rev. B 89, 195205), and count from that method's own band edges. The ions beyond the cell are added, as a second vibration that a point charge displaces, to the relaxation energies, Huang–Rhys factors, light, barriers and cross-sections. Cross-sections follow Alkauskas, Yan and Van de Walle (Phys. Rev. B 90, 075202), on each method's anharmonic curves. All take HSE06's electron–phonon coupling with the bands within 26 meV of the edge, uncorrected for the cell's charge, and a point charge's Sommerfeld factor at HSE06's harmonic mean mass. That analysis is by our own code. There is no spin–orbit coupling, dispersion term, vibrational entropy or narrowing of the gap by vibrations.", "lab_check": {"result": "This kind missed most of the marks that were set before it was compared with measurements. Only its levels passed. The figures are HSE06's, mostly for Si, Ge and GaN, and no gate oxide or silicon nitride was checked.", "levels": "Passed in HSE06 and DD-r²SCAN, and missed in the other two. 55 of 57 were found, and missed by 0.13 eV on average (10% of the gap), and by up to 0.67. DD-r²SCAN's missed by 0.13, HISS's by 0.18 and r²SCAN's by 0.28. Differences within a host missed by 0.14 eV, which is 90% of their mean size, though those over 0.2 eV had the right sign in 93% of pairs. The only three in oxides (Ga₂O₃ and ZnO) were all about 0.4 eV too shallow (34 to 71% of their depth). HSE06's gaps of GaN and AlN are 8% too narrow, and the other hybrids' 5 to 16% too wide. Oxides' gaps may be further off.", "relaxation_energies": "Missed. 20 were too large by 0.17 eV on average (53% of the measured mean), as an offset and not a factor, and the other hybrids' were larger still. In GaN about 0.07 eV of that comes from how the measured ones are defined. Changes within a host were good to 28%, and those over 0.1 eV had the right sign in 96% of pairs. Ten phonon energies were 37% too low, largely as they leave out the ions beyond the cell.", "light": "Missed. All 16 energies were too low, by 0.45 eV on average (17%; DD-r²SCAN's missed by 12% and HISS's by 11%) and by up to 1.3 in ZnO, though changes over 0.2 eV within a host all had the right sign. Ten widths in GaN were within 11% on average, but their order was unreliable.", "cross_sections": "Missed badly. 30 of 44 got a value. The 16 that release under three times their relaxation energy were off by a median factor of 10, and by up to 10⁵. The other 14 were off by a median factor of about 6,000, and by up to 10¹⁰ or more, nearly all too low, as were all 7 at attractive centres.", "barriers": "Missed. The cross-sections' own had a value for only 11, which missed by 0.02 eV on average, or as much as their size. Of the 16 classical barriers on the curves, 8 were under 0.1 eV, and the rest were 0.12 to 2.3 eV. So a high barrier or a small cross-section here doesn't show that the real capture is slow."}, "known_error": "A random sample, of 69 levels of 25 defects, was repeated in HSE06 in a cell about twice as large, at one k-point. In gaps over 2 eV the levels moved by 0.3% of the gap on average, the relaxation energies by 1.5% of their mean and the barriers by 5% of theirs. In narrower gaps those were 1.3%, 7% and 27%, the last mostly in a few cases. Cross-sections typically moved under twofold, but at worst by over 10⁵ (in Ge). By the later, fuller set of those repeats, about one in nine distances between the minima, and one in seven Huang–Rhys factors, moved by 10% or more. Searching 26 crossings in all coordinates changed their barriers by about 20% of their mean, and lowered 5 by over 0.1 eV. In a small cell, VASP's HSE06 repeated 172 sums of the two relaxation energies to 0.3% of their mean in the wider gaps, and to 0.5% in the narrower. In one more it ended in another electronic state, and was 55% higher. A barrier that rests on an extended curve is rough. Searching 61 defects again, with three times the random moves, found a lower state at 7 of their 183 stable charges (4%).", "definitions": "Q is the mass-weighted distance along the straight line from the higher charge's minimum (x = 0) to the lower's (x = 1). A charge's relaxation energy is its energy at the other's structure above its own minimum. Its phonon energy is from the cell's curvature along Q about that minimum, and its Huang–Rhys factor counts the phonons in its relaxation. A barrier on the curves is the least classical energy at which the two states meet, with the carrier at its band's edge. Tunnelling or a crossing off the line can make a real activation energy far lower, and a repulsive centre's field adds to it. Marcus's is (released − λ)²/4λ, for the mean relaxation energy λ, where the two are within twofold. A capture is inverted if it releases more than the final charge's relaxation energy. Light's energies are vertical ones, between the level and that band's edge. They're given where they lie in the gap and both charges keep the carrier on the defect, and don't show that it glows. A width is at half height, for a Gaussian. It takes one vibration along the line for all those in the cell, and so is narrower than they would give wherever soft and stiff ones both take part. A cross-section is for direct capture by many phonons alone, into one final structure, and is the coefficient over √(3kT/m), with the density-of-states mass. It leaves out capture through excited or hydrogen-like states, other vibrations, Auger capture and light, so a real one can be far larger. The carrier is taken to be in its band, though many oxides trap holes by themselves. A host's atom between the sites, with an empty site beside it, has sometimes just swung aside by about 1 Å, with its bonds whole. A small v is a vacancy.", "notes_with_values_in_HSE06_unless_they_name_another_method": ["Some of these results are doubtful; see the notes after them."], "band_gap_eV": {"HSE06": 3.14, "DD-r²SCAN": 3.5, "HISS": 3.68, "r²SCAN": 2.61}, "level_above_valence_band_eV": {"HSE06": 1.09, "DD-r²SCAN": 1.25, "HISS": 1.34, "r²SCAN": 0.76}, "distance_between_the_minima_u½Å": {"HSE06": 2.21, "DD-r²SCAN": 2.13, "HISS": 2.09, "r²SCAN": 2.1}, "longest_move_of_an_atom_Å": {"HSE06": 0.26, "DD-r²SCAN": 0.23, "HISS": 0.22, "r²SCAN": 0.23}, "part_of_each_relaxation_energy_from_ions_beyond_the_cell_eV": 0.09, "states": [{"charge": 1, "net_spin_μB": 1, "structure_in_HSE06": "One O lies between the sites, with 3 Si at 1.63 to 1.96 Å. One Si lies 0.52 Å from a 4-fold site of C, with 1 O at 1.63 Å and 3 Si at 2.12 to 2.28 Å. Those two atoms are 1.63 Å apart.", "relaxation_energy_eV": {"HSE06": 0.67, "DD-r²SCAN": 0.69, "HISS": 0.76, "r²SCAN": 0.58}, "phonon_energy_meV": {"HSE06": 32, "DD-r²SCAN": 34, "HISS": 35, "r²SCAN": 32}, "Huang_Rhys_factor": {"HSE06": 19.0, "DD-r²SCAN": 19.0, "HISS": 20.0, "r²SCAN": 16.0}}, {"charge": 0, "net_spin_μB": 0, "structure_in_HSE06": "One O lies between the sites, with 2 Si at 1.58 to 1.61 Å. One Si lies 0.44 Å from a 4-fold site of C, with 1 O at 1.61 Å and 3 Si at 2.12 to 2.14 Å. Those two atoms are 1.61 Å apart.", "relaxation_energy_eV": {"HSE06": 0.88, "DD-r²SCAN": 0.91, "HISS": 0.97, "r²SCAN": 0.83}, "phonon_energy_meV": {"HSE06": 41, "DD-r²SCAN": 43, "HISS": 45, "r²SCAN": 41}, "Huang_Rhys_factor": {"HSE06": 20.0, "DD-r²SCAN": 20.0, "HISS": 20.0, "r²SCAN": 19.0}}], "electron_capture": {"reaction": "Si_C–O_i(+1) + e⁻ → Si_C–O_i(0)", "centre": "attractive", "energy_released_eV": {"HSE06": 2.05, "DD-r²SCAN": 2.25, "HISS": 2.34, "r²SCAN": 1.85}, "Marcus's_barrier_eV": {"HSE06": 0.53, "DD-r²SCAN": 0.65, "HISS": 0.62, "r²SCAN": 0.47}, "emitted_light_eV": {"HSE06": 1.17, "DD-r²SCAN": 1.34, "HISS": 1.37, "r²SCAN": 1.02}, "its_width_at_0_K_eV": {"HSE06": 0.45, "DD-r²SCAN": 0.47, "HISS": 0.49, "r²SCAN": 0.45}, "absorbed_light_that_frees_the_carrier_eV": {"HSE06": 2.71, "DD-r²SCAN": 2.94, "HISS": 3.1, "r²SCAN": 2.43}, "doubts_on_the_cross_section": "An attractive centre often captures much faster through its hydrogen-like states.", "direct_multiphonon_cross_section_at_300_K_cm²": {"HSE06": 1e-18, "DD-r²SCAN": 1.1e-19, "HISS": 1.6e-19, "r²SCAN": 8.2e-18}, "its_range_among_the_hybrids_in_decades": 1.0, "in_HSE06": {"coupling_eV_per_u½Å": 0.019, "coupling_taken_at": "Si_C–O_i(0)", "Sommerfeld_factor_at_300_K": 9.5, "coefficient_at_300_K_cm³_per_s": 2e-11, "cross_section_cm²": {"150 K": 3.8e-19, "450 K": 3.2e-18}, "its_activation_energy_near_300_K_eV": 0.06}}, "hole_capture": {"reaction": "Si_C–O_i(0) + h⁺ → Si_C–O_i(+1)", "centre": "neutral", "energy_released_eV": {"HSE06": 1.09, "DD-r²SCAN": 1.25, "HISS": 1.34, "r²SCAN": 0.76}, "barrier_rests_on_an_extended_curve_in": "HSE06, DD-r²SCAN, HISS and r²SCAN", "barrier_on_the_curves_eV": {"r²SCAN": 0.01}, "Marcus's_barrier_eV": {"HSE06": 0.03, "DD-r²SCAN": 0.06, "HISS": 0.07, "r²SCAN": 0.0}, "emitted_light_eV": {"HSE06": 0.43, "DD-r²SCAN": 0.56, "HISS": 0.58, "r²SCAN": 0.18}, "its_width_at_0_K_eV": {"DD-r²SCAN": 0.36, "HISS": 0.4}, "absorbed_light_that_frees_the_carrier_eV": {"HSE06": 1.97, "DD-r²SCAN": 2.17, "HISS": 2.31, "r²SCAN": 1.59}, "doubts_on_the_cross_section": "With the coupling at Si_C–O_i(0) instead, HSE06 gives 2.6e-16 cm². A value over 2.6e-14 cm² passes what s-wave scattering allows at 300 K, so it only shows that the capture is very fast.", "direct_multiphonon_cross_section_at_300_K_cm²": {"HSE06": 3.7e-15, "DD-r²SCAN": 8.4e-16, "HISS": 1.2e-15, "r²SCAN": 3e-14}, "its_range_among_the_hybrids_in_decades": 0.6, "in_HSE06": {"coupling_eV_per_u½Å": 0.047, "coupling_taken_at": "Si_C–O_i(+1)", "Sommerfeld_factor_at_300_K": 1.0, "coefficient_at_300_K_cm³_per_s": 3.4e-08, "cross_section_cm²": {"150 K": 3.8e-15, "450 K": 4.4e-15}, "its_activation_energy_near_300_K_eV": 0.01}}, "agreement_between_methods": {"the_level_lies": {"in the gap's lower half": "HSE06, DD-r²SCAN, HISS and r²SCAN"}, "the_lower_barrier_on_the_curves_is": {"the hole's": "HSE06, DD-r²SCAN, HISS and r²SCAN"}, "the_electron's_capture_is": {"inverted": "HSE06, DD-r²SCAN, HISS and r²SCAN"}, "the_hole's_capture_is": {"inverted": "HSE06, DD-r²SCAN, HISS and r²SCAN"}, "range_of_λ_among_the_hybrids_as_percent_of_its_mean": 12}, "atoms_in_HSE06": {"orbital_that_takes_the_carrier": "By Löwdin's projections at x = 0.5 and one k-point, which can make like atoms differ, it has 33% on Si1 (mostly p), 17% on Si3 (mostly p), 13% on C2 (mostly p) and 7% on O1 (mostly p), and 6% on the half of the atoms that is furthest from the defect.", "bonds_and_near_distances_that_change_most_Å_from_+1_to_0": ["Si3–O1 1.956 → 2.275", "Si3–Si1 2.283 → 2.143", "Si6–C2 1.888 → 1.815", "Si2–O1 1.644 → 1.582", "Si3–C1 1.849 → 1.896", "Si3–C2 1.900 → 1.856"], "columns": "atom | place at x = 0, in Å from the defect's middle | move to x = 1, in Å | moments at x = 0 and 1, in μB", "nearest_atoms": ["Si1 | -0.65 -0.11 -0.48 | 0.09 0.11 0.09 | 0.28 0.00", "O1 | 0.65 0.11 0.48 | 0.02 -0.19 0.17 | 0.10 0.00", "Si2 | 1.68 -1.17 0.61 | 0.06 -0.09 0.03 | 0.02 0.00", "Si3 | -0.18 1.88 0.55 | -0.15 0.07 -0.07 | 0.17 0.00", "Si4 | -0.21 -0.19 -2.55 | 0.01 -0.02 0.09 | 0.03 0.00", "Si5 | -2.09 -1.27 0.56 | 0.04 0.03 -0.06 | 0.03 0.00", "C1 | -0.23 1.63 2.38 | -0.01 0.01 -0.03 | 0.00 0.00", "C2 | -1.80 2.53 -0.21 | -0.10 0.14 -0.01 | 0.13 0.00", "Si6 | -1.78 4.30 0.43 | -0.04 0.05 -0.01 | 0.05 0.00"]}, "curves_in_HSE06": {"columns": "x | Q in u½Å | the cell's energy in eV above its own minimum, of Si_C–O_i(+1) | of Si_C–O_i(0). Brackets mark a point that the curve leaves out, as one charge's electrons are changing their state there or before it, and a dash one that wasn't obtained.", "points": ["-1.81 | -4.00 | 2.660 | –", "-1.43 | -3.16 | 1.470 | (3.509)", "-0.99 | -2.19 | 0.632 | 2.477", "-0.48 | -1.07 | 0.141 | 1.540", "0.00 | 0.00 | 0.000 | 0.791", "0.25 | 0.55 | 0.037 | 0.471", "0.50 | 1.10 | 0.149 | 0.220", "0.75 | 1.65 | 0.334 | 0.057", "1.00 | 2.21 | 0.577 | 0.000", "1.39 | 3.07 | (0.959) | 0.155", "1.77 | 3.90 | – | 0.610", "2.15 | 4.75 | – | 1.403", "2.56 | 5.65 | – | 2.597"]}, "host_crystal": {"primitive_cell_Å": ["3.0779 0.0000 0.0000", "-1.5390 2.6655 0.0000", "0.0000 0.0000 10.0772"], "supercell_matrix": [[0, 4, 0], [2, -1, -1], [-5, -2, 0]], "nearest_image_Å": 12.3, "means_over_directions_in_r²SCAN": {"optical_permittivity": 6.64, "static_permittivity": 10.0, "mean_longitudinal_optical_phonon_meV": 121}, "masses_of_one_band_and_valley_in_HSE06": {"electron": {"density_of_states": 0.35, "harmonic_mean": 0.34}, "hole": {"density_of_states": 1.6, "harmonic_mean": 0.68}}}, "notes_on_the_results": {"notes_with_values_in_HSE06_unless_they_name_another_method": ["Si_C–O_i(+1) is never the lowest charge (a negative U), by at least 0.28 eV: +2 and 0 are equal at 1.37 eV from the valence band's edge, though their lowest states and its own aren't all on one kind of site.", "In r²SCAN the carrier changes its orbital on the defect between the minima. The curves keep to one orbital, so barriers beyond that change are less sure."]}, "run_times": ["HSE06 relaxation and search for lower electronic states in our DFT code, 3 runs (161 atoms): 27 to 31 s each on one H100.", "HSE06 in our DFT code: both charges' relaxations, the points of both curves, and the searches for lower electronic states (161 atoms): 210 s on one H100.", "HSE06 relaxation of the perfect supercell, and band edges in the primitive cell, in our DFT code (160 atoms): 17 s on one H200.", "HSE06 electron–phonon couplings with the band edges in our DFT code (161 atoms): 155 s on one H100.", "DD-r²SCAN in our DFT code: both charges' relaxations, the points of both curves, and the searches for lower electronic states (161 atoms): 308 s on one H100.", "DD-r²SCAN relaxation of the perfect supercell, and band edges in the primitive cell, in our DFT code (160 atoms): 22 s on one H200.", "HISS in our DFT code: both charges' relaxations, the points of both curves, and the searches for lower electronic states (161 atoms): 241 s on one H100.", "HISS relaxation of the perfect supercell, and band edges in the primitive cell, in our DFT code (160 atoms): 24 s on one H200.", "r²SCAN in our DFT code: both charges' relaxations, the points of both curves, and the searches for lower electronic states (161 atoms): 1,491 s on 32 vCPUs (AMD EPYC 9755).", "r²SCAN relaxation of the perfect supercell, and band edges in the primitive cell, in our DFT code (160 atoms): 27 s on 32 vCPUs (AMD EPYC)."]}